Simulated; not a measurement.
{"formula": "LuSBr", "space_group": "Pmmn", "property": "one free layer's structure and bands, and the energy to peel it off the crystal", "method": {"name": "r²SCAN+rVV10, with HSE06 for the gap that is marked so", "program": "dft", "known_error": "In our tests its exfoliation energies lay within the wide scatter of measurements for three crystals and 35% under the one measurement for a fourth, the gaps of 11 monolayers were on average a fifth narrower than tunnelling spectra give on a substrate (which itself narrows them), and the ionisation energies of three dichalcogenides were within 0.15 eV of the usual values on a substrate, so that with the narrow gaps their affinities came out 0.4 to 0.6 eV too large, while wide-gap BN's ionisation energy was 1.5 eV too small. Those tests were all without HSE06."}, "notes": ["The layer's values leave out spin–orbit coupling.", "The shortest contact between the crystal's layers is Br–Br.", "The layer was relaxed with about 14 Å of vacuum between its images, keeping its symmetry, and wasn't tested for distortions or unstable vibrations. Its cell is converged to about 0.3% by its stress, with any steps made between relaxations in fixed cells.", "The space group and the ground state are the bulk crystal's, as are the sizes of the errors in the later notes, though their warnings about the method hold for the layer too.", "The remaining notes are on the crystal's structure and ground state.", "The gap in r²SCAN+rVV10 is typically 20 to 30% too narrow, by our tests."], "caution": "Some of these results are doubtful; see the notes after them.", "structure": {"free_layer": {"layer_group_in_its_standard_setting": "pmmn", "cell": {"a": 3.916, "b": 5.244, "gamma": 90.0}, "columns": ["element", "x", "y", "height_Å"], "atoms": [["Lu", 0.75, 0.75, -1.099], ["Lu", 0.25, 0.25, 1.099], ["S", 0.75, 0.25, -0.725], ["S", 0.25, 0.75, 0.725], ["Br", 0.25, 0.75, -3.027], ["Br", 0.75, 0.25, 3.027]], "relaxed_in": "r²SCAN+rVV10"}, "bulk_crystal": {"origin_choice": 2, "cell": {"a": 3.928, "b": 5.26, "c": 7.991}, "sites": [["Lu", "2a", 0.25, 0.25, 0.1355], ["S", "2b", 0.25, 0.75, 0.0922], ["Br", "2b", 0.25, 0.75, 0.6246]], "relaxed_in": "r²SCAN+rVV10", "starting_structure": "a calculated one from the Materials Project"}}, "values": {"exfoliation_energy_meV_per_Å2": 13.4, "exfoliation_energy_meV_per_atom": 46, "layer_band_gap_eV": 3.31, "layer_gap_is_direct": true, "layer_valence_top_at": "Γ", "layer_conduction_bottom_at": "Γ", "layer_band_gap_hse06_eV": 3.98, "layer_ionisation_energy_eV": 7.07, "layer_electron_affinity_eV": 3.75, "layer_magnetic_order": "none", "layer_thickness_between_outermost_nuclei_Å": 6.05, "layer_strain_when_freed_percent": -0.3, "layer_spacing_in_the_crystal_Å": 7.99, "shortest_contact_between_layers_Å": 3.84}, "ground_state": {"method": "r²SCAN+rVV10", "program": "dft", "energy_above_hull_meV_per_atom": 0, "magnetic_order": "none"}, "notes_on_the_results": {"notes": ["Where the edges lie is less sure than the gap, since other valleys may come close.", "In HSE06, by the DFT code, at the same positions and without spin–orbit coupling, the layer's gap is 3.98 eV, direct or nearly so. The crystal's gap in HSE06 is 3.80 eV.", "The remaining notes are on the crystal's structure and ground state.", "Learned potentials relaxed some other structures of this formula and put them higher, and DFT didn't calculate them, so one may still be lower."]}, "run_times": {"this_property": ["r²SCAN+rVV10 single point, 5 runs (6 atoms): from 7 s (30 k-points, cell with vacuum) to 11 s (120 k-points) on 4 vCPUs (AMD EPYC), summing to 47 s.", "r²SCAN+rVV10 relaxation in a fixed cell, 4 runs (6 atoms, 30 k-points, cell with vacuum, 4 steps): 12 to 23 s each on 4 vCPUs, summing to 63 s.", "r²SCAN+rVV10 single point with band energies (6 atoms, 30 k-points, bands at 70 k-points, cell with vacuum): 5 s on 16 vCPUs (AMD EPYC).", "r²SCAN+rVV10 single point with band energies (6 atoms, 30 k-points, bands at 21 k-points, cell with vacuum): 15 s on 4 vCPUs (AMD EPYC).", "HSE06 single point with band energies, 2 runs (6 atoms, bands at 2 k-points): 11 s (32 k-points) and 19 s (18 k-points, cell with vacuum) on 16 vCPUs (AMD EPYC).", "Together these used 18 vCPU-minutes."]}}